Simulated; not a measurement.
{"formula": "Ce6AmO12", "space_group": "R-3", "property": "Bader charges", "method": {"name": "r²SCAN+U (U = 1 eV on Ce), with Bader's analysis of the density", "program": "our DFT code", "known_error": "In our tests on over 100 crystals, our DFT code's and VASP's mean charges of an element differed by 0.01 e in the median, and by about 0.3 e at most, in perchlorates, where our DFT code's match a calculation with all the electrons."}, "notes": ["A Bader charge is not an oxidation state: in a salt it's usually smaller, and in an alloy it also counts how the atoms share the space.", "Our own script averages the atoms' charges, and gives any maximum of the density on a bond between two like atoms of a non-metal or metalloid to those atoms.", "Electrons between the atoms, as in an electride, count as an atom's unless the density has a maximum there.", "The values leave out spin–orbit coupling.", "The remaining notes are on the crystal's structure and ground state.", "Nearly all the compounds of Am from which the hull is built are copies of like elements' compounds, so a missing competing phase is likelier than usual.", "A partly filled 5f shell has several states in r²SCAN, and a calculation can end in one that is up to 0.1 eV per atom above the lowest, with another gap and another ranking of the magnetic orders. In our tests against measurement, r²SCAN bound trivalent americium too weakly, by about 0.8 eV for each Am atom, and tetravalent by 0.4. So it can make americium divalent where it really isn't.", "The ground state's moments on americium are the spins alone, without the orbital moments that spin–orbit coupling brings. In trivalent americium, the usual kind, the orbital moment cancels the spin, so americium may really have no moment.", "r²SCAN+U can choose the wrong magnetic order, or give one to a crystal that really has none."], "caution": "The crystal's structure or ground state is in some doubt; see the notes after the results.", "values": {"mean_charges_e": {"Ce": 2.27, "Am": 2.15, "O": -1.32}, "mean_basin_volumes_Å3": {"Ce": 17.0, "Am": 18.0, "O": 14.6}}, "structure": {"cell": {"a": 10.344, "c": 9.55}, "sites": [["Ce", "18f", 0.0477, 0.256, 0.6537], ["Am", "3a", 0, 0, 0], ["O", "18f", 0.0355, 0.22, 0.3974], ["O", "18f", 0.0378, 0.2155, 0.8949]], "relaxed_in": "r²SCAN+U (U = 1 eV on Ce)", "starting_structure": "a guess, made by putting other elements into another crystal's structure, with its cell estimated from like compounds, by learned potentials and a fit to DFT's volumes"}, "ground_state": {"method": "r²SCAN+U", "program": "our DFT code", "energy_above_hull_meV_per_atom": 3, "magnetic_order": "ferromagnetic", "kind_of_order_is_decided_in_this_method": false}, "notes_on_the_results": {"notes": ["The remaining notes are on the crystal's structure and ground state.", "Two compounds that might be among its lowest competing phases, Ce₁₅AmO₂₄ (structure by analogy, space group C2, with 40 atoms in its primitive cell) and Ce₅Am₁₁O₂₄ (structure by analogy, space group P1, with 40 atoms in its primitive cell), went uncalculated, so the energy above the hull may be too low.", "The magnetic order is undecided, since the lowest states are too close to rank with confidence.", "r²SCAN puts the filled 5f levels of americium too high and the empty ones too low, which can close a gap, and then makes its magnetic order unreliable. Such salts are usually insulators, so the real crystal may well have a gap."]}, "run_times": {"this_property": ["Our DFT code, r²SCAN+U single point with Bader charges (19 atoms, 324 k-points, spin-polarised): 2.1 min on 16 vCPUs (Intel Xeon)."]}}